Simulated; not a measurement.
{"formula": "TiTaFe2", "space_group": "Fm-3m", "property": "magnetic moments under pressure", "method": {"name": "r²SCAN, from cells of slightly less and more volume with the shape and atoms relaxed, at 0 K", "program": "dft", "known_error": "In our tests of r²SCAN on three strongly magnetic metals, the net moment's fall with pressure was within 12% of the measured one in two of them, but three times too small in YFe₂, and in 29 crystals whose d ln m/d ln V was 1 or more, another meta-GGA found no magnetic order in half, and typically differed by a factor of two in the rest."}, "notes": ["The values leave out spin–orbit coupling.", "The remaining notes are on the crystal's structure and ground state.", "r²SCAN puts the magnetic metals Cr, Fe and Co too low in energy beside many of their compounds, so one that has been made can seem unstable, most of all where that element is among its competing phases.", "r²SCAN can give a metal moments that are too large, or that the real one lacks, and can choose the wrong order."], "structure": {"cell": {"a": 6.036}, "sites": [["Ti", "4a", 0, 0, 0], ["Ta", "4b", 0.5, 0.5, 0.5], ["Fe", "8c", 0.25, 0.25, 0.25]], "relaxed_in": "r²SCAN", "starting_structure": "a calculated one from the Materials Project"}, "values": {"log_moment_slope_with_log_volume": 4.1, "hydrostatic_bulk_modulus_GPa": 167}, "ground_state": {"method": "r²SCAN", "program": "dft", "energy_above_hull_meV_per_atom": 29, "magnetic_order": "ferrimagnetic"}, "notes_on_the_results": {"notes": ["With 2% less and more volume (steps of 0.02 in ln V), and the shape and atoms relaxed, in the same magnetic order, the pressure changes by +3.62 and −3.07 GPa, which is a bulk modulus of 167 GPa.", "The integral of the spin density's size, which is 1.14 μB per atom, changes by −7.43% when squeezed and by +8.98% when stretched, so d ln m/d ln V is 4.10. The net moment changes by −0.021 and +0.046 μB per formula unit."]}, "run_times": {"this_property": ["r²SCAN relaxation in a fixed cell, 3 runs (4 atoms, 16×16×16 k-mesh, spin-polarised, 1 step): 6 to 13 s each on 16 vCPUs, summing to 31 s."]}}